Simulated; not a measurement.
{"formula": "AgCuNi2F8", "space_group": "Cmmm", "property": "surface energy and work function", "of": {"face": "(0 0 1)", "termination": "half a plane of AgF2, with Ni at 1.66 Å beneath it as cut"}, "method": {"name": "r²SCAN on a slab", "program": "dft", "known_error": "In our r²SCAN tests on four faces of Fe and Ni, work functions were 0.25 to 1.0 eV too low, and Fe's mean surface energy matched measurement; other magnets' are untested."}, "notes": ["The slab was started in the crystal's magnetic order, and no other was tried at the face.", "The surface stress is rough: in our test on one face of a metal, it went from 0.8 to 1.9 N/m with the mesh and the thickness.", "The moments are sizes, for each element's outermost atoms, however deep those lie. Each is within a sphere whose radius is about 0.4 of its atom's shortest bond, so a change in that bond at the face changes the value by that alone.", "The cut leaves half of one plane on each side, and a face that ends in a whole plane can have very different values.", "The cut breaks 8.9 Ag–F (2.28 Å) and 8.9 Ni–F (2.05 Å) bonds per nm², for the two new faces together.", "The slab's atoms weren't shaken in DFT, so any distortion that orders the orbitals at the face may have been missed. In our tests with a U on six faces whose ions have a choice of orbitals, shaking lowered two surface energies, by 12 and 23%.", "The slab is bare and stoichiometric. A learned potential (PET-OMat) chose its cut and starting positions, from which r²SCAN relaxed it, with its middle held. A reconstruction may have been missed, and no other thickness was tried.", "The remaining notes are on the crystal's structure and ground state.", "Without a U, r²SCAN can turn an insulating oxide or halide with moments into a metal.", "r²SCAN can give a metal moments that are too large, or that the real one lacks, and can choose the wrong order."], "caution": "Some of these results are doubtful; see the notes after them.", "values": {"surface_energy_J_per_m2": 0.62, "work_function_eV": 6.44, "tensile_surface_stress_averaged_over_directions_N_per_m": 1.4, "outer_atoms_move_out_from_slab_middle_A": {"F": -0.23, "Ag": 0.08}, "moment_within_spheres_of_topmost_atoms_μB": {"Ag": 0.13, "Ni": 1.54, "Cu": 0.93}, "their_moment_within_spheres_in_the_crystal_μB": {"Ag": 0.37, "Ni": 1.64, "Cu": 0.89}}, "structure": {"cell": {"a": 6.631, "b": 6.781, "c": 6.378}, "sites": [["Ag", "2a", 0, 0, 0], ["Cu", "2d", 0, 0, 0.5], ["Ni", "4l", 0, 0.5, 0.2597], ["F", "4i", 0, 0.322, 0], ["F", "4j", 0, 0.3091, 0.5], ["F", "8o", 0.2049, 0, 0.2861]], "relaxed_in": "r²SCAN", "starting_structure": "a calculated one from the Alexandria database", "slab": {"atoms": 48, "thickness_A": 12.8, "surface_cell": {"a": 4.74, "b": 9.48, "gamma": 88.7}}}, "ground_state": {"method": "r²SCAN", "program": "dft", "energy_above_hull_meV_per_atom": 38, "magnetic_order": "ferrimagnetic"}, "notes_on_the_results": {"notes": ["In r²SCAN+U (U = 2.4 eV on Ni) the crystal is a metal. Here it's relaxed and cut without the U, which our slabs keep only for closed shells, or for magnets with a clear gap. The slab's d or f electrons may still have settled in other orbitals than the crystal's, which isn't checked directly.", "The remaining notes are on the crystal's structure and ground state.", "The ground state's Fermi level lies about 0.3 eV below a gap of about 0.3 eV, with 1 hole between them for every 12 atoms."]}, "run_times": {"this_property": ["The learned potential PET-OMat, first guess at the structure, which DFT may not use (12 atoms): 10 s on 4 vCPUs (AMD EPYC).", "The learned potential PET-OMat, screening and relaxations of candidate slabs, 3 runs (at most 96 atoms): from 2.5 min (1 face) to 6.0 min (13 faces) on 16 vCPUs (AMD EPYC), summing to 11 min.", "r²SCAN relaxation in a fixed cell, 4 runs (spin-polarised, cell with vacuum, 5 steps): from 1.8 min (48 atoms, 36 k-points) to 5.8 min (72 atoms, 24 k-points) on 16 vCPUs (Intel Xeon), summing to 13 min.", "r²SCAN single point, 8 runs (spin-polarised): from 97 s (12 atoms, 1,620 k-points) to 6.0 min (48 atoms, 72 k-points, cell with vacuum) on 16 vCPUs (Intel Xeon), summing to 28 min.", "Together these used 14 vCPU-hours.", "These runs were for 4 cuts of its faces together."]}}